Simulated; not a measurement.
{"property": "XPS core-level shifts at a defect", "host": "hafnon, HfSiO₄", "formula": "HfSiO4", "space_group": "I4_1/amd", "defect": "P on a site of Si next to Si on a site of Hf", "symbol": "P_Si–Si_Hf(-1)", "charge": -1, "series": ["Core-level shifts of P in hafnon, HfSiO₄", "Core-level shifts of the host's atoms around a guest on a site of Si next to Si on a site of Hf in hafnon, HfSiO₄"], "method": "Every value is calculated by DFT, and not measured, in the plane-wave PAW program VASP 6.6.1. The cell has 180 sites, on a lattice from r²SCAN in our DFT code, with one mean-value k-point, a cutoff of 410 eV and the PAW files Hf_sv_GW, O, P_GW and Si_GW. The start is the lowest state of this charge in an earlier search of many sites, shapes and spins, in r²SCAN and HSE06. Its relaxation is in the meta-GGA r²SCAN, as a closed shell. That state's bonds, charges and core levels are used to choose at most three atoms, within 5.5 Å of the defect. On that structure, r²SCAN, the screened hybrid HSE06 and the GGA PBEsol give each one's binding energy as the difference of two total energies (ΔSCF), without and with a whole core hole. Its electron leaves the cell, the valence electrons relax, and the atoms and the other core electrons are held. The hole has no spin, and there is no spin–orbit coupling. Such an energy holds a constant of the PAW file, so only its shift is given, from a reference in the same supercell. Our own code aligns each cell with the perfect one by its far atoms' core levels, and takes out the potential of a charged defect's images, as Kumagai and Oba's point charges (Phys. Rev. B 89, 195205) in the crystal's calculated static permittivity. Bader charges are from critic2, with the smooth valence density summed in the whole density's basins, so they can differ from all-electron ones. The warm-ups start from neutral atoms' density, which in a charged cell draws a harmless warning from VASP's mixer (BRMIX).", "definitions": "A positive shift is to a higher binding energy. It's that between two peaks of one sample, with one Fermi level, in the limit of few defects. A defect that moves the Fermi level also moves all the peaks together, which isn't counted. A charged defect's own potential is counted, with no screening by free carriers or by a nearby defect of the other sign. The initial-state part is from the Kohn–Sham core level in the ground state, and the screening part is the rest, which is negative where the electrons screen the hole better than at the reference. The final state is the one that an SCF with a closed shell reached, and there are no satellites, widths or intensities. Few atoms lie beside a dilute defect, so a shift doesn't show that its peak could be seen. A small v is a vacancy.", "lab_check": "This method missed its lab check, whose mark was a mean miss of 25%. On 36 shifts of a host's atom with one or two known bonds changed, r²SCAN's mean miss was 0.63 eV, or 56% of the measured shifts' mean size (59% in HSE06 and 52% in PBEsol). Of the 34 that were measured at 0.3 eV or more, it gave 33 the right sign and 1 almost no shift, but it gave the smaller shift of Si–H in silicon the wrong sign. All are lines of O, C, Si, Ge or As, so no metal's line was checked, and none was measured at a lone defect in a bulk crystal. They are of the same bond at a surface, at an interface or in a film, where its strain, screening and charge differ. Our shift was too large in 13 of the 14 where our defect was charged (mostly O–H), and too small in 15 of the 22 where it was neutral. On 6 shifts between two forms of a guest, mostly in heavily doped or implanted samples, r²SCAN's mean miss was 2.55 eV (89%), with every sign right. Most of that miss is from two shifts in SiO₂ between forms of opposite charge, which it made about 2.5 times too large.", "known_error": "In our tests in r²SCAN, a cell about twice as large moved 35 shifts at 16 charged defects by a mean 0.02 eV (1.5% of their mean size) and at most 0.08, and 12 shifts at 6 neutral ones by a mean 0.04 eV (6%) and at most 0.15, at a deep defect in silicon. A cutoff of 600 eV with harder PAW files for the light elements moved 20 shifts by a mean 0.01 eV (0.7%). Like atoms' core levels in the perfect cells differ by up to 0.04 eV, and mostly by under 0.01, so a shift of under 0.1 eV means little. Searching 61 defects again, with three times the random moves, found a lower state at 7 of their 183 stable charges (4%).", "notes": ["In our tests on a few gas molecules, the frozen core of this PAW file for P made P 2p shifts about 8% larger than all-electron ΔSCF's in PySCF.", "In our tests on a few gas molecules, the frozen core of this PAW file for Si made Si 2p shifts about 10% larger than all-electron ΔSCF's in PySCF with bonds to F or Cl, and about 20% with bonds to O."], "lines": [{"line": "P 2p", "atom": "P2", "which": "the defect's own P", "neighbours_in_r²SCAN": "4 O at 1.50 to 1.56 Å", "Bader_charge_in_r²SCAN_e": 3.74, "against": "the line of P_Si(+1) in the same crystal", "shift_eV": {"r²SCAN": -1.11, "HSE06": -1.11, "PBEsol": -1.06}, "agreement_between_methods": "The three methods agree on the sign. They span 0.05 eV, or 5% of their mean size.", "parts_in_r²SCAN_eV": {"initial_state": -1.08, "screening": -0.03}, "alignment_and_images_included_in_r²SCAN_eV": -0.59, "reference_sites_in_r²SCAN": [{"neighbours": "4 O at 1.54 Å", "Bader_charge_e": 3.75}]}, {"line": "Si 2p", "atom": "Si1", "which": "part of the defect itself, on no site of Si's own or sharing one", "neighbours_in_r²SCAN": "3 O at 1.85 to 2.03 Å", "Bader_charge_in_r²SCAN_e": 1.75, "against": "the line of Si in the perfect crystal", "shift_eV": {"r²SCAN": -1.53, "HSE06": -1.31, "PBEsol": -1.25}, "agreement_between_methods": "The three methods agree on the sign. They span 0.28 eV, or 21% of their mean size.", "parts_in_r²SCAN_eV": {"initial_state": -1.62, "screening": 0.09}, "alignment_and_images_included_in_r²SCAN_eV": -0.31, "reference_sites_in_r²SCAN": [{"neighbours": "4 O at 1.62 Å", "Bader_charge_e": 3.19}]}, {"line": "O 1s", "atom": "O3", "which": "the O whose bonds the defect changes most, or one of several such, which is on or near a site of its own, 1.5 Å from the nearest part of the defect", "neighbours_in_r²SCAN": "1 P at 1.50 Å and 1 Hf at 2.19 Å", "Bader_charge_in_r²SCAN_e": -1.47, "against": "the line of O in the perfect crystal", "shift_eV": {"r²SCAN": -0.22, "HSE06": -0.2, "PBEsol": -0.2}, "agreement_between_methods": "The three methods agree on the sign. They span 0.02 eV, or 10% of their mean size.", "parts_in_r²SCAN_eV": {"initial_state": -0.4, "screening": 0.18}, "alignment_and_images_included_in_r²SCAN_eV": -0.32, "reference_sites_in_r²SCAN": [{"neighbours": "1 Si at 1.62 Å and 2 Hf at 2.12 to 2.26 Å", "Bader_charge_e": -1.48}]}], "structure_in_r²SCAN": {"shape": "One Si lies 0.44 Å from an 8-fold site of Hf, with 3 O at 1.85 to 2.03 Å. One P lies on a 4-fold site of Si, with 4 O at 1.50 to 1.56 Å. Those two atoms are 4.08 Å apart.", "largest_force_eV_per_Å": 0.02, "nearest_and_most_shifted_atoms": {"columns": "atom, x, y and z (Å from the defect's middle), Bader charge (e), and initial-state shift (eV; Hf 4f, O 1s, P 2p and Si 2p) from its own site in the perfect crystal, or for one of the defect's own atoms from its reference", "rows": ["Si1 -0.120 -1.867 0.808 +1.75 -1.62", "P2 0.120 1.867 -0.807 +3.74 -1.08", "O3 0.113 0.781 0.234 -1.47 -0.40", "O4 0.126 3.127 0.076 -1.49 +0.31", "O5 1.292 1.816 -1.833 -1.48 +0.59", "O6 -1.054 1.821 -1.833 -1.48 +0.60", "O7 -0.015 -3.651 0.346 -1.59 +0.04", "O8 -2.005 -1.712 1.082 -1.58 -0.22", "O9 0.038 -2.739 2.638 -1.55 -0.15", "O10 -1.209 -1.563 -1.408 -1.48 -0.97", "O11 2.345 -1.565 1.057 -1.47 -1.45", "O12 0.093 -0.165 2.824 -1.46 -0.90", "O13 1.464 -1.538 -1.464 -1.47 -1.29", "Si14 0.112 -1.498 3.694 +3.19 -0.42", "Hf15 0.119 1.774 -3.821 +2.73 -0.06", "Hf16 0.124 1.720 2.210 +2.73 -0.39", "Si17 0.118 -1.509 -2.305 +3.19 -0.77", "Hf18 3.333 -1.520 -0.764 +2.72 -0.79", "Si19 3.469 -1.516 2.179 +3.18 -0.79"]}, "references": {"P_Si(+1)": "One P lies on a 4-fold site of Si, with 4 O at 1.54 Å."}, "primitive_cell_Å": ["3.2906 3.2906 2.9854", "-3.2906 -3.2906 2.9854", "3.2906 -3.2906 -2.9854"], "supercell_matrix": [[3, 1, 1], [-1, 0, 2], [-2, -3, -2]], "nearest_image_Å": 13.7}, "run_times": ["r²SCAN relaxation in VASP, with core levels and a triplet's single point, 2 runs (180 atoms): 1,630 to 2,593 s each on 16 vCPUs (AMD EPYC).", "r²SCAN relaxation of the perfect cell in VASP, with core levels (180 atoms): 632 s on 16 vCPUs (AMD EPYC).", "r²SCAN single point in VASP, and its Bader charges in critic2, 3 runs (180 atoms): 310 to 389 s each on 16 vCPUs (AMD EPYC, Intel Xeon).", "r²SCAN single points without a core hole and with each, in VASP, from a semilocal warm-up, 4 runs (180 atoms): 942 to 1,759 s each on 16 vCPUs (AMD EPYC, Intel Xeon).", "HSE06 single point without a core hole, in VASP, from a semilocal warm-up, 3 runs (180 atoms): 2,226 to 2,858 s each on 16 vCPUs (AMD EPYC).", "HSE06 single point with a core hole, in VASP, from a semilocal warm-up, 6 runs (180 atoms): 2,060 to 2,987 s each on 16 vCPUs (AMD EPYC, Intel Xeon).", "PBEsol single points without a core hole and with each, in VASP, from a semilocal warm-up, 4 runs (180 atoms): 428 to 767 s each on 16 vCPUs (AMD EPYC, Intel Xeon).", "PBEsol single point without a core hole, in VASP, from a semilocal warm-up (180 atoms): 259 s on 16 vCPUs (AMD EPYC)."]}